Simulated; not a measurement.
{"formula": "YWO4Br", "space_group": "C2/m", "property": "effective masses", "method": {"name": "r²SCAN without spin–orbit coupling or phonons, as the bare bands' conductivity masses, averaged over each edge's carriers at 300 K", "program": "The DFT code and BoltzTraP2 26.3.1", "known_error": "In our tests against HSE06 with spin–orbit coupling, r²SCAN's mean masses were 8% off for the electrons of 12 semiconductors and 13% off for the holes of nine, which were mostly too light."}, "notes": ["A carrier's mass is the harmonic mean over directions.", "The distance to the next band is the least at one k-point, among the states within 0.1 eV of the edge.", "Spin–orbit coupling on its heavy atoms can change the masses markedly.", "Values are capped at 50 mₑ. A heavier mass is only rough, and the interpolation's noise can make it far too light.", "Coordinates of k are in the reciprocal axes of the conventional cell.", "The remaining notes are on the crystal's structure and ground state.", "The gap in r²SCAN is typically 20 to 30% too narrow, by our tests."], "caution": "Some of these results are doubtful; see the notes after them.", "values": {"electron_mass_mₑ": 1.5, "electron_masses_by_direction_mₑ": {"at 20° from a": 1.1, "along b": 1.4, "at 20° from the normal to the ab plane": 2.2}, "electron_density_of_states_mass_mₑ": 1.5, "effective_density_of_conduction_states_at_300_K_per_cm3": 4.5e+19, "conduction_bottom_at": "zone-boundary point k = (0, 0, 0.5)", "distance_to_the_next_conduction_band_eV": 0.43, "hole_mass_mₑ": 1.0, "hole_masses_by_direction_mₑ": {"along c": 0.35, "normal to the bc plane": "over 50", "along b": "over 50"}, "hole_density_of_states_mass_mₑ": 8.1, "effective_density_of_valence_states_at_300_K_per_cm3": 5.8e+20, "valence_top_at": "near k = (0, 0.42, 0)", "distance_to_the_next_valence_band_eV": 0.54}, "structure": {"cell": {"a": 10.499, "b": 7.225, "c": 6.916, "beta": 107.21}, "sites": [["Y", "4i", 0.2311, 0, 0.1217], ["W", "4i", 0.3654, 0, 0.7358], ["O", "4i", 0.3019, 0, 0.4702], ["O", "4i", 0.4584, 0, 0.1933], ["O", "8j", 0.1973, 0.3092, 0.1532], ["Br", "4i", 0.0119, 0, 0.7545]], "relaxed_in": "r²SCAN", "starting_structure": "a calculated one from the Materials Cloud three-dimensional crystals database, as copied in the data set Massive Atomic Diversity"}, "ground_state": {"method": "r²SCAN", "program": "dft", "energy_above_hull_meV_per_atom": 5, "magnetic_order": "none"}, "notes_on_the_results": {"notes": ["Holes, whose edge lies at a point near k = (0, 0.42, 0): 0.35 mₑ along c, 290 normal to the bc plane and 300 along b, with a harmonic mean of 1.04. Their density-of-states mass, with all bands and valleys, is 8.08 mₑ. At the edge's own wavevector, the next band lies 0.82 eV lower. Among the states within 0.1 eV of the edge, that vertical distance falls to about 0.54 eV.", "With spin–orbit coupling the valence top is at Γ, so the holes' masses may differ from these.", "The remaining notes are on the crystal's structure and ground state.", "The crystal lies 5 meV per atom above another structure of this formula, one from the Materials Project in space group P-1."]}, "run_times": {"this_property": ["r²SCAN single point with band energies, 5 runs (14 atoms, 48 k-points): from 7 s (bands at 60 k-points) to 16 s (bands at 320 k-points) on 16 vCPUs (AMD EPYC), summing to 62 s.", "r²SCAN single point with band energies (14 atoms, 48 k-points, bands at 1 k-point): 8 s on 4 vCPUs (AMD EPYC).", "BoltzTraP2, band interpolation and Boltzmann transport (14 atoms, 3 bands, 572 irreducible k-points): 4 s on 4 vCPUs (AMD EPYC).", "Together these used 17 vCPU-minutes."]}}